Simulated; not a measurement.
{"film": "amorphous In–Ga–Zn oxide (In:Ga:Zn = 3:1:1)", "defect": "one H in an oxygen vacancy", "method": "Plane-wave PAW DFT in VASP 6.6.1, with the potentials In_d, Ga_d_GW, Zn, O and H, at 450 eV, in a periodic amorphous cell of about 72 metal atoms, made self-consistent at the one k-point (¼, ¼, ¼). Each run begins with a rough one in PBEsol, which in a charged cell gives a BRMIX warning, as it starts from neutral atoms. Every run is a single point at a structure that r²SCAN relaxed in our DFT code, in a cell that a learned potential had quenched. A defect's structure is a minimum from a search about one site. It needn't be the lowest there, nor its charge the stable one. The cell has one defect for about 100 O, and a uniform background cancels any charge. Its O are matched to the perfect film's by the least movement, which also names any vacant site, and a distance from the defect is from the nearest of that site and its H. r²SCAN and LAK are meta-GGAs, and HSE06 is a screened hybrid. A quadrupole coupling, as NMR sees it, is C_Q = eQV_zz/h, where V_zz is the largest principal value in size of the electric field gradient at the nucleus, with the atoms at rest and no spin. η is that tensor's asymmetry, from 0 to 1, and near 1 the sign of C_Q means little. Q is 2.85783 for ²H, −25.58 for ¹⁷O, 772 for ¹¹⁵In, 107 for ⁷¹Ga and 122 for ⁶⁷Zn, in mb (Pyykkö, Mol. Phys. 116, 1328, 2018), the last good to 8%. The cores are frozen, so their polarisation is left out. The atoms described are any H, any hydroxyl's O, the nearest metal to any H on metal and, where electrons are trapped, the nearby metal or pair of metals whose spheres gain most s electrons in r²SCAN. Beside an H, those must also match the metals that hold the electrons in our DFT code. If that leaves no O or no metal, the most changed one is added, which is that within 4 Å whose 1s level the defect moves most, up or down. In, Ga and Zn count as bonded to O within 2.65, 2.35 and 2.5 Å, and to H within 2.45, 2.2 and 2.25, and H to O within 1.3.", "film's_making": "The film is modelled by 8 cubic, periodic and stoichiometric cells of 168 atoms, with no surface and no hydrogen of their own. A learned potential cooled each from a melt, at 10 K/ps from 1,900 to 700 K, at no pressure. r²SCAN relaxed the cells to zero pressure, though a cube keeps a shear stress of about 1 GPa, and aged them: it put a vacancy (neutral, and +2) or a proton at each O, or a hydride beside each metal atom, relaxed, undid that and relaxed again, and kept any form that was over 0.04 eV lower with no O–O or metal–metal bond. A wider search can still find lower ones. A sputtered or ALD film isn't made so, and its structure may differ.", "known_errors": "Against PySCF's r²SCAN with all electrons in 11 small molecules, the gradients at In, Ga and Zn were on average 10 to 12% too small with the usual potentials, and 2 to 4% with semicore ones, which free the next s and p shells. With either they were about 4% too small at O, and 3% too large at H. In four cells of amorphous InGaZnO₄, semicore potentials raised In's by 10%, Ga's by 9% and Zn's by 4%. No value here is corrected for that. In five defects' cells with the usual potentials, a cutoff of 600 eV or four k-points moved an element's in r²SCAN by under 1% on average. No larger cell was tried, and no second code has repeated a film.", "lab_check": "Against seven measured couplings of Zn, Ga and O in crystalline oxides and hydroxides, r²SCAN's median miss was 20%, which misses our bar of 15%, LAK's 20% and HSE06's 18%. r²SCAN's were 20 to 26% too small at three Ga, 43% at the one Zn, and up to 17% too large at three O. With semicore potentials, which we tried afterwards, its median miss was 18%. We found none at In or H, or in a film.", "series": "Quadrupole couplings: single H atoms in oxygen vacancies in amorphous In–Ga–Zn oxide (In:Ga:Zn = 3:1:1)", "cell": {"name": "cell 7, site 115", "atoms_with_no_defect": "In42 Ga14 Zn14 O98", "side_Å": 12.91, "film's_density_g/cm³": 6.27}, "charge": "−1", "hydrogen_is": "H on metal", "metals_about_the_vacant_site_in_the_perfect_film": "In2GaZn", "atoms_within_4_Å_of_the_defect_or_described_below,_by_their_numbers_in_this_cell,_xyz_in_Å": "the vacant site: 1.96 -0.66 2.09; H 167: 0.00 0.00 0.00; Ga 47: 1.30 -1.93 1.91; Zn 64: 0.55 1.04 1.14; In 8: 2.89 0.48 3.43; In 21: 0.73 1.03 -1.83; In 39: 3.42 -0.73 0.40; In 40: -0.13 -2.10 -0.79; O 131: -1.34 1.37 -1.44; O 77: 2.27 0.96 -0.24; O 152: 1.96 -2.14 0.02; O 151: -0.45 -2.29 1.25; O 129: 2.01 1.99 2.25; O 157: 0.49 -1.03 -2.42; O 76: -0.63 0.29 2.58; O 139: 4.49 0.29 1.92; O 116: 1.46 -0.15 4.80; O 96: -2.89 0.30 1.03; O 82: -2.08 -1.75 -1.48; O 91: 1.49 -3.70 2.60; Ga 50: -0.29 -0.19 4.31; O 95: 4.09 -0.93 4.50; O 108: -0.63 2.77 1.54; O 154: 4.32 -2.85 1.59; In 19: -3.06 0.24 -1.23; In 9: -2.10 -1.42 2.16; Ga 46: -2.07 1.64 2.10; In 1: 5.40 -1.47 3.01; O 97: 0.52 3.27 -1.65; O 159: -0.90 -1.96 4.10; Ga 45: -1.31 3.17 -1.61; In 25: 3.26 2.64 0.53; O 126: 2.39 0.65 -3.08", "about_this_form": ["This form is a minimum in r²SCAN, but not in HSE06. Relaxing it in HSE06 in our DFT code led to another structure, with a move of 0.6 Å. All values here, HSE06's included, are at r²SCAN's structure.", "A wider search in r²SCAN has since found a lower form at this site and charge.", "In r²SCAN this form's highest filled level lies over the conduction edge or within 0.3 eV of it, so in a larger cell the band may take its electrons.", "Its H is bonded as at charge +1, and metals nearby trap the two further electrons. Except in Ga-rich films with no In, such forms nearly always lie over their site's form at +1 in HSE06, even with the Fermi level at the conduction edge."], "nuclei": [{"nucleus": "²H of atom 167", "is": "an H on metal", "neighbours_(and_how_many_O_each_metal_has)": "Zn at 1.64 Å (4 O), In at 2.22 Å (5 O), In at 2.25 Å (5 O); nearest O at 2.40 and 2.48 Å", "C_Q_MHz": {"r²SCAN": 0.053, "LAK": 0.055, "HSE06": 0.055}, "η": {"r²SCAN": 0.39, "LAK": 0.4, "HSE06": 0.38}}, {"nucleus": "¹⁷O of atom 77", "is": "the most changed O within 4 Å", "neighbours_(and_how_many_O_each_metal_has)": "In at 2.09 Å (5 O), In at 2.14 Å (5 O), Zn at 2.21 Å (4 O), In at 2.21 Å (5 O)", "from_the_defect_Å": 2.48, "in_the_perfect_film": "Zn at 1.96 Å (5 O), In at 2.18 Å (5 O), In at 2.19 Å (5 O), In at 2.24 Å (6 O)", "moved_from_there_Å": 0.36, "in_the_perfect_film_in_r²SCAN": {"C_Q_MHz": -1.93, "η": 0.77}, "C_Q_MHz": {"r²SCAN": 3.19, "LAK": 3.05, "HSE06": 3.47}, "η": {"r²SCAN": 0.56, "LAK": 0.6, "HSE06": 0.52}}, {"nucleus": "⁶⁷Zn of atom 64", "is": "the nearest metal to an H on metal", "neighbours": "O at 2.01, 2.06, 2.13 and 2.21 Å; H at 1.64 Å; nearest metal Ga at 2.86 Å", "from_the_defect_Å": 1.64, "in_the_perfect_film": "O at 1.92, 1.96, 2.06, 2.23 and 2.23 Å; nearest metal Ga at 2.92 Å", "moved_from_there_Å": 0.26, "in_the_perfect_film_in_r²SCAN": {"C_Q_MHz": -27.8, "η": 0.34}, "C_Q_MHz": {"r²SCAN": 27.4, "LAK": 28.0, "HSE06": 27.7}, "η": {"r²SCAN": 0.66, "LAK": 0.66, "HSE06": 0.67}}, {"nucleus": "⁷¹Ga of atom 47", "is": "a metal with a share of the trapped electrons", "neighbours": "O at 1.91, 1.91 and 2.01 Å; nearest metal In at 2.86 Å", "from_the_defect_Å": 1.44, "in_the_perfect_film": "O at 1.80, 1.82, 1.82 and 1.92 Å; nearest metal In at 2.95 Å", "moved_from_there_Å": 0.4, "s_electrons_gained_in_r²SCAN": 0.14, "in_the_perfect_film_in_r²SCAN": {"C_Q_MHz": 24.2, "η": 0.19}, "C_Q_MHz": {"r²SCAN": -24.3, "LAK": -26.4, "HSE06": -25.5}, "η": {"r²SCAN": 0.7, "LAK": 0.65, "HSE06": 0.68}}], "other_atoms_within_4_Å": {"columns": "the atom (and its neighbours), its distance from the defect in Å, C_Q in MHz in the perfect film in r²SCAN, the same here in r²SCAN, LAK and HSE06, and η here in r²SCAN", "rows": ["In 8 (5 O, was 6 O) 1.99 150 225 217 232 0.38", "In 21 (5 O and 1 H, was 5 O) 2.22 275 240 237 252 0.86", "In 39 (5 O, was 6 O) 2.24 279 -231 -229 -241 0.61", "In 40 (5 O and 1 H, was 5 O) 2.25 251 245 244 258 0.98", "O 131 (In2Ga) 2.40 4.21 5.55 5.22 5.78 0.37", "O 152 (In2GaZn) 2.55 2.04 2.45 2.28 2.44 0.86", "O 151 (In2Ga) 2.64 5.08 4.49 4.22 4.70 0.22", "O 129 (In3Zn) 2.65 2.76 -2.45 -2.20 -2.64 0.68", "O 157 (In2Ga) 2.67 3.95 2.63 2.40 2.83 0.78", "O 76 (InGa2Zn) 2.67 3.36 -2.89 -2.80 -3.02 0.97", "O 139 (In4) 2.71 2.05 -1.87 -1.75 -1.95 0.91", "O 116 (In2Ga) 2.80 5.37 5.15 4.82 5.37 0.30", "O 96 (In2Ga) 3.08 4.97 5.26 4.91 5.51 0.31", "O 82 (In3Zn) 3.09 2.22 -2.33 -2.28 -2.40 0.66", "O 91 (In3Ga, was In2Ga) 3.12 3.77 3.15 2.95 3.30 0.12", "Ga 50 (4 O) 3.20 -13.9 -13.2 -13.2 -13.8 0.77", "O 95 (In4) 3.23 -2.41 -2.55 -2.31 -2.76 0.58", "O 108 (In2GaZn) 3.23 3.37 3.27 3.05 3.42 0.67", "O 154 (In4) 3.26 3.98 3.95 3.75 4.10 0.24", "In 19 (6 O) 3.30 185 -187 -187 -196 0.60", "In 9 (6 O) 3.33 124 -152 -152 -158 0.68", "Ga 46 (5 O) 3.38 -9.6 -10.1 -10.2 -10.5 0.81", "In 1 (6 O) 3.66 286 257 255 271 0.56", "O 97 (InGaZn) 3.70 5.61 5.36 4.96 5.59 0.42", "O 159 (In3Ga) 3.73 -1.97 -2.22 -2.17 -2.24 0.69", "Ga 45 (4 O) 3.79 -13.7 -11.8 -11.8 -12.3 0.48", "In 25 (5 O) 3.88 281 309 305 326 0.30", "O 126 (In3Ga) 3.95 -1.99 -1.67 -1.54 -1.76 0.84"]}, "run_times": ["r²SCAN ground state, with core levels and field gradients, in VASP, 2 runs (168 atoms): 595 to 625 s each on 16 vCPUs (Intel Xeon).", "LAK ground state, with core levels and field gradients, in VASP (168 atoms): 742 s on 16 vCPUs (AMD EPYC).", "HSE06 ground state, with core levels and field gradients, in VASP (168 atoms): 3,296 s on 16 vCPUs (Intel Xeon)."]}